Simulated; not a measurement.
{"formula": "BaSnV2O8", "space_group": "C2/m", "property": "electronic permittivity and Born charges", "method": {"name": "HSE06 perturbation theory, with the ions held, on the structure from r²SCAN", "program": "dft", "known_error": "In our tests of HSE06 on 19 crystals without moments, the electronic permittivity was typically 2% from the measured one, and at worst 35% too low."}, "notes": ["The indices and the reflectance, at normal incidence, hold well below the gap and above the vibrations, and the polarisability is by Clausius and Mossotti's relation. A single permittivity is a mean over directions, and the single index and the reflectance follow from the mean electronic permittivity. The principal indices are listed lowest first, and the birefringence is their spread.", "Tensors have x along a and y in the plane of a and b, and a Born tensor is that of the atom at its site's listed position, with a row for each direction of the field. An element's sites are numbered in the structure's order.", "The structure's stability wasn't tested in HSE06.", "The values leave out spin–orbit coupling.", "The remaining notes are on the crystal's structure and ground state.", "In our tests on thirteen oxides of pentavalent V, the gap in r²SCAN was from 13% narrower than the measured one to 30% wider, and more often wider."], "values": {"electronic_permittivity": 3.3, "refractive_index": 1.82, "principal_refractive_indices": [1.786, 1.808, 1.851], "birefringence": 0.065, "reflectance_below_the_gap": 0.084, "electronic_polarisability_Å3_per_formula_unit": 19.7, "electronic_permittivity_tensor": [[3.19, 0, 0.01], [0, 3.43, 0], [0.01, 0, 3.27]], "born_charges_e": [{"site": "Ba", "mean": 2.82, "tensor": [[2.43, 0, 0.33], [0, 2.68, 0], [-0.38, 0, 3.36]]}, {"site": "Sn", "mean": 5.03, "tensor": [[5.23, 0, -1.36], [0, 5.61, 0], [1.07, 0, 4.23]]}, {"site": "V", "mean": 3.8, "tensor": [[3.56, 0, 0.49], [0, 4.2, 0], [-0.21, 0, 3.64]]}, {"site": "O1", "mean": -1.88, "tensor": [[-2.87, 0, -1.32], [0, -0.93, 0], [-1.43, 0, -1.82]]}, {"site": "O2", "mean": -1.61, "tensor": [[-1.32, 0, 0.62], [0, -0.84, 0], [1.0, 0, -2.67]]}, {"site": "O3", "mean": -2.12, "tensor": [[-1.6, -1.25, 0.37], [-1.22, -3.29, 0.43], [0.15, 0.42, -1.47]]}]}, "structure": {"cell": {"a": 8.68, "b": 5.67, "c": 7.754, "beta": 93.83}, "sites": [["Ba", "2a", 0, 0, 0], ["Sn", "2c", 0, 0, 0.5], ["V", "4i", 0.3736, 0, 0.7109], ["O", "4i", 0.2324, 0, 0.55], ["O", "4i", 0.3087, 0, 0.9066], ["O", "8j", 0.0158, 0.2444, 0.3065]], "relaxed_in": "r²SCAN", "starting_structure": "a calculated one, made by putting other elements into a structure from the Materials Project or the Crystallography Open Database and relaxing it with the learned potential PET-OMat"}, "ground_state": {"method": "r²SCAN", "program": "dft", "energy_above_hull_meV_per_atom": 0, "magnetic_order": "none"}, "run_times": {"this_property": ["HSE06 single point (12 atoms, 18 k-points): 12 s on 16 vCPUs (AMD EPYC).", "HSE06 DFPT permittivity and Born charges with their ground state (12 atoms, 18 k-points, further k-points of its own for the field's response): 38 s on 16 vCPUs (AMD EPYC).", "Together these used 13 vCPU-minutes."]}}